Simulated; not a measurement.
{"formula": "Gd2Sn2O7", "space_group": "Fd-3m", "property": "magnetic ordering temperature, exchange couplings and magnons", "method": {"name": "r²SCAN fit to collinear orders' energies, with a classical Monte Carlo", "program": "The DFT code and UppASD 6.0.2", "known_error": "Our tests had too few crystals with such spins to give its error."}, "notes": ["The couplings are from the energies of collinear orders, with the relaxed crystal held. 10 runs were made, in cells of up to 44 atoms. The k-meshes have 25 to 27 points.", "The Curie–Weiss temperature is much rougher than an ordering temperature, and can have the wrong sign where couplings compete.", "A coupling's neighbours are the number of such pairs that an atom of its first site has, on average.", "With the same couplings, quantum spins S would have mean-field and Curie–Weiss temperatures (S + 1)/S times as large as these classical ones.", "The model leaves out the spins' dipolar energy, which matters where they order at a few kelvin.", "The values leave out spin–orbit coupling.", "The remaining notes are on the crystal's structure and ground state.", "The gap in r²SCAN is typically 20 to 30% too narrow, by our tests.", "r²SCAN can choose the wrong magnetic order, or give one to a crystal that really has none."], "caution": "Some of these results are doubtful; see the notes after them.", "structure": {"origin_choice": 2, "cell": {"a": 10.478}, "sites": [["Gd", "16c", 0, 0, 0], ["Sn", "16d", 0.5, 0.5, 0.5], ["O", "8a", 0.125, 0.125, 0.125], ["O", "48f", 0.4144, 0.125, 0.125]], "relaxed_in": "r²SCAN", "starting_structure": "a calculated one from the Materials Project"}, "values": {"neel_temperature_K": null, "mean_field_temperature_K": null, "curie_weiss_temperature_K": -15, "model_keeps_the_order": true, "magnon_bandwidth_meV": null, "mean_spins_with_what_they_induce_μB": {"Gd": 7.0}, "chief_couplings": [{"pair": "Gd–Gd", "distance_Å": 3.7, "neighbours": 6, "spins": "67% opposed", "J_meV": -0.63}, {"pair": "Gd–Gd", "distance_Å": 6.42, "neighbours": 12, "spins": "67% opposed", "J_meV": 0.0}, {"pair": "Gd–Gd", "distance_Å": 7.41, "neighbours": 6, "spins": "parallel", "J_meV": 0.0}]}, "measured": ["The measured magnetic order is antiferromagnetic, in the Palmer–Chalker state, with k = (0, 0, 0), at 0.1 K, by neutron diffraction, on a powder (Wills et al., arXiv:cond-mat/0602138, 2006).", "The measured Néel temperature is 1 K (quoted by Paddison et al., arXiv:1608.05062, 2016).", "The measured Weiss temperature is −8.6 K (quoted by Nallamuthu et al., arXiv:2402.14413, 2024).", "A real order can be non-collinear, or repeat over a longer distance than any of the few arrangements that are calculated.", "A measured Weiss temperature is the intercept of a fit, and depends on the range that is fitted and on the crystal field as well as on the exchange.", "Measured: Curie-Weiss temperature -10 K (pyrochlore, magnetic susceptibility)."], "ground_state": {"method": "r²SCAN", "program": "dft", "energy_above_hull_meV_per_atom": 0, "magnetic_order": "antiferromagnetic"}, "notes_on_the_results": {"notes": ["They are fitted to E = −Σ J e·e over pairs of unit vectors, so a positive J favours parallel spins. There are 4 couplings, out to 7.4 Å, which take in those of longer bonds. Of the couplings, 1 is too small to tell from none, and taken as none. The fit misses the energies by 0.00 meV per spin, where those energies span 2.6 meV per spin.", "All of one atom's couplings add up to: Gd +1.27 meV. In such a sum each counts as positive where it favours this order. In the model, parallel spins lie 2.6 meV per spin above this order, with the structure held.", "This order isn't quite stable in the model, but cooling it in UppASD finds nothing that is lower by a thousandth of its energy.", "In a classical Monte Carlo (UppASD) it is disordered even at a twenty-fifth of the 4.9 K of mean field, so no ordering temperature or magnons are given."]}, "run_times": {"this_property": ["r²SCAN single point, 3 runs (22 atoms, 3×3×3 k-mesh, spin-polarised): 15 to 21 s each on 4 vCPUs (AMD EPYC), summing to 56 s.", "r²SCAN single point, 7 runs (44 atoms, spin-polarised): from 29 s (3×3×3 k-mesh) to 59 s (25 k-points) on 16 vCPUs, summing to 5.3 min.", "UppASD, classical Heisenberg Monte Carlo temperature scan with the model's ground state and spin waves (4 spins and 48 couplings per cell, supercells of some thousands of spins): 8 s on 16 vCPUs (AMD EPYC).", "Together these used 91 vCPU-minutes."]}}